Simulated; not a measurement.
{"formula": "MnSn3", "space_group": "Cmce", "property": "magnetocrystalline anisotropy and orbital moments", "method": {"name": "r²SCAN with spin–orbit coupling, in the projected form, by second variation, summed by tetrahedra, without the spins' canting", "program": "dft", "known_error": "On 20 ferromagnetic metals in our tests, given their measured structures and orders, it had the measured easy direction for 16 and the anisotropy constant within a factor of two for 10, but another order can reverse its sign. r²SCAN has no unique form for spins that can tilt. On 60 random magnets with small cells, in the DFT code but with smearing, older PAW data and coarser k-meshes, the spin–orbit part in its multicollinear form, which we trust less, differed from the projected form's by a median of 21%, and had the other sign for 6."}, "notes": ["The anisotropy is for 0 K, and includes the dipolar energy. We haven't tested the orbital moments against measurements.", "The remaining notes are on the crystal's structure and ground state.", "r²SCAN puts grey tin, the reference for Sn, about 0.1 eV per atom too far below white tin, the metal (against the real difference in Mehl et al., arXiv:2010.07168). So a metal's formation energy can be about 0.1 eV too high for each Sn atom, as our fit to measured intermetallics also finds, with a wide scatter. That changes its energy above the hull only where elemental Sn is a competing phase.", "r²SCAN can give a metal moments that are too large, or that the real one lacks, and can choose the wrong order."], "caution": "The crystal's structure or ground state is in some doubt; see the notes after the results.", "values": {"anisotropy_constant_MJ_per_m3": 0.066, "anisotropy_energy_meV_per_magnetic_atom": 0.04, "easy_axis": "b", "hard_axis": "a", "direction_is_clear_of_the_k_point_error": false, "orbital_moments_μB": {"spins along b": {"Mn": 0.029}, "spins along c": {"Mn": 0.025}}}, "structure": {"cell": {"a": 18.506, "b": 6.426, "c": 6.488}, "sites": [["Mn", "8d", 0.082, 0, 0], ["Sn", "8f", 0, 0.1646, 0.3324], ["Sn", "16g", 0.1697, 0.256, 0.752]], "relaxed_in": "r²SCAN", "starting_structure": "a guess, made by putting other elements into another crystal's structure, and relaxing or resizing it with learned potentials"}, "ground_state": {"method": "r²SCAN", "program": "dft", "energy_above_hull_meV_per_atom": 73, "magnetic_order": "antiferromagnetic"}, "notes_on_the_results": {"notes": ["In the calculated order, spins are opposed in all of the Mn–Mn pairs at 3.04 Å. The real crystal's pattern can be another.", "Spin–orbit coupling is added to the collinear state by second variation. In r²SCAN the spin moments within atomic spheres are Mn ±3.66 μB.", "The easiest direction comes out as b. Spins along c cost 0.040 meV per magnetic atom more, and along a, the hardest, 0.877. The barrier between the first two is K = 0.066 MJ/m³, to within about 0.072 from the k-points and how they are summed. K is too near its error, so which direction is easier isn't settled.", "In meV per magnetic atom, the energy along c less that along b is made of +0.049 from spin–orbit coupling in second variation with smearing, −0.009 from removing the smearing and +0.000 from the dipolar fields between the atoms (without a sample's shape). Half the change in each element's spin–orbit energy is Mn −0.039, Sn +0.092. That splits what two elements cause together equally between them, and would add up to the first part if second order were exact.", "Orbital moments are means over a site's atoms, projected on orthogonalised (Löwdin) atomic orbitals, in second variation, and positive where parallel to the atom's spin.", "The dipolar part is summed over the spin density of the run without spin–orbit coupling. It leaves out each atom's field on itself, taking an atom to be all the points that lie nearest to it.", "In its projected form, r²SCAN sees the spin density only along the direction that is being tested, so a tilt of the spins away from that direction has no exchange field. Symmetry lets the spins cant when they lie along some of these directions. The projected form leaves out the energy of that canting, which can exceed the whole anisotropy, and reverse its sign.", "The finest k-mesh has 800 points. The directions' energies are summed on it by tetrahedra, which have no smearing but converge more slowly with the k-mesh. The density, the spin and orbital moments and the elements' shares have a Gaussian smearing of 0.1 eV. The PAW data and the cutoff, of 528 eV, are the defaults of the DFT code.", "The remaining notes are on the crystal's structure and ground state.", "Against the structure on which the magnetic orders were first compared, the lowest one's relaxation strains the crystal by up to 1.3% and shifts atoms by up to 0.08 Å."]}, "run_times": {"this_property": ["r²SCAN single point (16 atoms, 100 k-points, spin-polarised): 75 s on 8 vCPUs (Intel Xeon).", "NumPy and SciPy, dipolar sum over the spin density: 13 s on 8 vCPUs (Intel Xeon).", "r²SCAN single point with force-theorem magnetic anisotropy, continued from the converged state, 2 runs (16 atoms, 100 k-points, spin-polarised): 3.7 min and 16 min (800-point k-mesh for the non-self-consistent bands) on 8 vCPUs (Intel Xeon).", "Together these used 2.8 vCPU-hours."]}}